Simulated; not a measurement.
{"formula": "WO(PO4)", "space_group": "C2/c", "property": "relaxed structure and formation energy", "method": {"name": "r²SCAN+U (U = 3 eV on W)", "program": "dft", "known_error": "On oxides and halides with a U in our tests, it missed measured formation enthalpies by 0.03 eV per atom and volumes by 1% on average. Its competing phases and elements may have used any of our builds. Put on one zero, their energies agreed within 0.13 meV per atom in nine of ten, but about one magnetic run in fifty ended in another state."}, "notes": ["The values with spin–orbit coupling rest on a further run, with no atom moved and the spins started along c. All the others leave it out.", "The hull is built from a list of measured and predicted phases of these elements, in the same method. Most of those were relaxed by a learned potential and then loosely by DFT, which in a few left the potential's cell as it was.", "The energies of the metals with a U, and of O₂, F₂ and Cl₂, each have a shift that is fitted to measured formation enthalpies.", "A label such as O1 counts that element's sites, in the structure's order.", "The formation energy is relative to W's fitted energy, black P (measured enthalpies usually start from red P or else from white P, which lies higher) and O₂'s fitted energy.", "Its gap is called direct or indirect in the zone of the magnetic cell, which is twice as large as the crystal's primitive cell and folds its bands.", "The formation energy isn't corrected for spin–orbit coupling.", "The gap in r²SCAN+U may be too narrow, but a U on Mo or W can also open a gap in a crystal that is really a metal.", "The magnetic orders were compared without spin–orbit coupling, which is strong on W, and can change which is lowest.", "r²SCAN+U can choose the wrong magnetic order, or give one to a crystal that really has none.", "A U can give moments to a compound with one d electron that really has none, as it does the metal SrVO₃, and VO₂, whose ions really pair."], "caution": "Some of these results are doubtful; see the notes after them.", "values": {"formation_energy_eV_per_atom": -2.314, "energy_above_hull_meV_per_atom": 15, "band_gap_eV": 1.1, "gap_is_direct": false, "least_direct_gap_eV": 1.22, "density_g_per_cm3": 5.67, "volume_Å3_per_atom": 12.34, "magnetic_order": "antiferromagnetic", "kind_of_order_is_decided_in_this_method": true, "net_moment_μB_per_formula_unit": 0.0, "band_gap_with_spin_orbit_eV": 1.1, "dimensions_of_bonding": 3, "is_polar": false, "nearest_neighbours_Å": {"P–O": 1.53, "W–O": 1.89}, "neighbours": {"W": "6 O (2 at 1.89, 2 at 1.99 and 2 at 2.00 Å) [WO₆ octahedron, angles 87 to 93°]", "P": "4 O at 1.53 Å", "O1": "2 W at 1.89 Å (152° apart)", "O2": "1 P at 1.53 Å and 1 W at 1.99 Å (P–O–W 143°)", "O3": "1 P at 1.53 Å and 1 W at 2.00 Å (P–O–W 141°)"}, "shortest_distances_of_other_pairs_Å": {"W–W": 3.67}, "lowest_mixture_of_other_formulas": [{"formula": "W2(PO4)3", "space_group": "R-3", "share_of_atoms": 0.607, "formation_energy_eV_per_atom": -2.326, "structure_is_from": "the Materials Project"}, {"formula": "W2O4(PO4)", "space_group": "P2_12_12_1", "share_of_atoms": 0.393, "formation_energy_eV_per_atom": -2.293, "structure_is_from": "the Materials Project"}], "energy_above_that_mixture_meV_per_atom": -1}, "measured": ["Measured on PWO5 (Pna21): volume 13.67 Å³/atom (diffraction)."], "structure": {"cell": {"a": 7.432, "b": 7.314, "c": 7.338, "beta": 120}, "sites": [["W", "4a", 0, 0, 0], ["P", "4e", 0, 0.3824, 0.25], ["O", "4e", 0, 0.9372, 0.25], ["O", "8f", 0.0069, 0.2605, 0.4236], ["O", "8f", 0.1898, 0.4921, 0.8417]], "relaxed_in": "r²SCAN+U (U = 3 eV on W)", "before_relaxation": {"source": "a calculated one from the Materials Project", "space_group": "P-1", "cell": {"a": 5.386, "b": 5.408, "c": 7.418, "alpha": 107.1, "beta": 107.57, "gamma": 97.95}, "sites": [["W", "1a", 0, 0, 0], ["W", "1b", 0, 0, 0.5], ["P", "2i", 0.3311, 0.6496, 0.2524], ["O", "2i", 0.0739, 0.9484, 0.7585], ["O", "2i", 0.1467, 0.6875, 0.3788], ["O", "2i", 0.2699, 0.7976, 0.0997], ["O", "2i", 0.2865, 0.3498, 0.1365], ["O", "2i", 0.3735, 0.2438, 0.606]]}}, "notes_on_the_results": {"notes": ["DFT reaches this structure both by itself and after a learned potential has taken the relaxation's first steps. No distortion of lower symmetry was looked for, except any that an order of spins or orbitals brings, so the crystal may be unstable against one.", "The crystal's relaxation began in space group P-1 with 14 atoms in the primitive cell, and ended within 0.03 Å of the higher symmetry of space group C2/c.", "Through its 6 O, W shares corners with 2 W (W–O–W 152°) and 4 P. Through its 4 O, P shares corners with 4 W.", "The crystal lies 15 meV per atom above another structure of this formula, one from the Materials Project in space group P2_12_12_1. That structure has a formation energy of −2.329 eV per atom and 13.8 Å³ per atom, and is listed with 28 atoms in its primitive cell. On its own mesh of k-points, that structure's gap is 1.0 eV in r²SCAN+U (a full calculation may find another magnetic order, and a gap that differs by about 1 eV).", "Occupations of the d shells' natural orbitals, out of 1 for each spin, with U = 3 eV on W: W, majority 0.97, 0.37, 0.33, 0.30, 0.27 and minority 0.35, 0.32, 0.26, 0.24, 0.18.", "The electrons with a U may settle in several states, and this is the lowest that a search found in this cell."]}, "run_times": {"relaxation_and_ground_state": ["The learned potential PET-MAD, first guess at the structure, which DFT may not use (14 atoms): 13 s on 4 vCPUs (Intel Xeon).", "r²SCAN+U single point, 30 runs: from 13 s (14 atoms, 60 k-points, spin-polarised) to 2.4 min (28 atoms, 48 k-points, spin-polarised, light settings) on 4 vCPUs, summing to 23 min.", "r²SCAN+U search for the lowest filling of the orbitals, 3 runs (spin-polarised, light settings): from 25 s (28 atoms, 8 k-points) to 3.6 min (14 atoms, 18 k-points) on 4 vCPUs (Intel Xeon 6975P-C), summing to 6.2 min.", "r²SCAN+U relaxation, 3 runs (spin-polarised): from 16 s (14 atoms, 54 k-points, 2 steps) to 1.9 min (14 atoms, 120 k-points, 11 steps) on 4 vCPUs (Intel Xeon 6975P-C), summing to 3.9 min.", "r²SCAN+U relaxation, 3 runs (spin-polarised): from 15 s (14 atoms, 245 k-points, 2 steps) to 40 s (28 atoms, 64 k-points, 11 steps) on 16 vCPUs, summing to 75 s.", "r²SCAN+U relaxation, 2 runs (spin-polarised, 2 steps): 4 s (28 atoms, 64 k-points) and 4 s (14 atoms, 250 k-points) on one H100 GPU.", "r²SCAN+U single point with band energies (28 atoms, 5×5×5 k-mesh, bands at 77 k-points, spin-polarised): 31 s on 16 vCPUs (Intel Xeon 6975P-C).", "r²SCAN+U single point with band energies, 2 runs (28 atoms, spin-polarised): 40 s (16 k-points, bands at 13 k-points) and 93 s (5×5×5 k-mesh, bands at 47 k-points) on 4 vCPUs (Intel Xeon).", "r²SCAN+U+SOC single point with band energies (28 atoms, 16 k-points, bands at 13 k-points): 60 s on 16 vCPUs (Intel Xeon).", "Together these used 3.1 vCPU-hours and 8 s of an H100."]}}